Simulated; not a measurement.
{"formula": "MgTi2Si4O12", "space_group": "P1", "property": "Bader charges", "method": {"name": "r²SCAN+U (U = 1.4 eV on Ti), with Bader's analysis of the density", "program": "our DFT code", "known_error": "In our tests on over 100 crystals, our DFT code's and VASP's mean charges of an element differed by 0.01 e in the median, and by about 0.3 e at most, in perchlorates, where our DFT code's match a calculation with all the electrons."}, "notes": ["Sites are numbered by element in the order of the structure's list, and are given only where an element's atoms differ by 0.05 e or more.", "A Bader charge is not an oxidation state: in a salt it's usually smaller, and in an alloy it also counts how the atoms share the space.", "Our own script averages the atoms' charges, and gives any maximum of the density on a bond between two like atoms of a non-metal or metalloid to those atoms.", "The remaining notes are on the crystal's structure and ground state.", "r²SCAN+U can choose the wrong magnetic order, or give one to a crystal that really has none.", "A U can give moments to a compound with one d electron that really has none, as it does the metal SrVO₃, and VO₂, whose ions really pair.", "With a U, an order of the d orbitals can distort a crystal far more than it really does."], "structure": {"cell": {"a": 5.335, "b": 6.543, "c": 6.618, "alpha": 83.4, "beta": 74.75, "gamma": 74.98}, "sites": [["Mg", "1a", 0, 0, 0], ["Ti", "1a", 0.0081, 0.3862, 0.6228], ["Ti", "1a", 0.4992, 0.1898, 0.8127], ["Si", "1a", 0.0257, 0.894, 0.5185], ["Si", "1a", 0.4766, 0.6588, 0.9368], ["Si", "1a", 0.5221, 0.0667, 0.3397], ["Si", "1a", 0.9707, 0.48, 0.1162], ["O", "1a", 0.0331, 0.6654, 0.632], ["O", "1a", 0.0885, 0.3009, 0.9365], ["O", "1a", 0.1661, 0.6496, 0.0622], ["O", "1a", 0.3161, 0.9138, 0.3752], ["O", "1a", 0.4039, 0.2326, 0.5248], ["O", "1a", 0.4093, 0.9053, 0.8561], ["O", "1a", 0.59, 0.4745, 0.7694], ["O", "1a", 0.5973, 0.1424, 0.0953], ["O", "1a", 0.6829, 0.6232, 0.0863], ["O", "1a", 0.8284, 0.9388, 0.3566], ["O", "1a", 0.9148, 0.0719, 0.6987], ["O", "1a", 0.9622, 0.3699, 0.341]], "relaxed_in": "r²SCAN+U (U = 1.4 eV on Ti)", "starting_structure": "a calculated one from the Materials Project"}, "values": {"mean_charges_e": {"Mg": 1.78, "Ti": 2.11, "Si": 3.34, "O": -1.61}, "charges_of_unlike_sites_e": {"O1": -1.51, "O2": -1.6, "O3": -1.71, "O4": -1.69, "O5": -1.54, "O6": -1.6, "O7": -1.54, "O8": -1.61, "O9": -1.69, "O10": -1.7, "O11": -1.6, "O12": -1.56}, "mean_basin_volumes_Å3": {"Mg": 5.2, "Ti": 8.2, "Si": 2.8, "O": 15.2}}, "ground_state": {"method": "r²SCAN+U", "program": "our DFT code", "energy_above_hull_meV_per_atom": 27, "magnetic_order": "antiferromagnetic"}, "notes_on_the_results": {"notes": ["The remaining notes are on the crystal's structure and ground state.", "The crystal's relaxation began in space group C2 with 19 atoms in the primitive cell, and didn't keep that symmetry."]}, "run_times": {"this_property": ["Our DFT code, r²SCAN+U single point with Bader charges (38 atoms, 120 k-points, spin-polarised): 4.0 min on 16 vCPUs (Intel Xeon)."]}}